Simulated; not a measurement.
{"formula": "SrAu3Ge", "space_group": "P4/nmm", "property": "phonon-limited electrical resistivity", "method": {"name": "An attempt at harmonic phonons and their coupling to the electrons by linear response in PBEsol, with spin–orbit coupling", "program": "dft", "known_error": "In our tests on 16 heavy metals it gave 0.6 to 1.3 times the measured resistivities, and typically 0.85 times."}, "notes": ["The second relaxation has no spin–orbit coupling.", "It's in PBEsol since we don't run r²SCAN's linear response with spin–orbit coupling."], "values": {"resistivity_300K_microohm_cm": null}, "structure": {"origin_choice": 2, "cell": {"a": 6.306, "c": 5.568}, "sites": [["Sr", "2a", 0.75, 0.25, 0], ["Au", "2c", 0.25, 0.25, 0.1756], ["Au", "4e", 0, 0, 0.5], ["Ge", "2c", 0.25, 0.25, 0.7309]], "relaxed_in": "r²SCAN", "starting_structure": "a measured one from the Crystallography Open Database"}, "ground_state": {"method": "r²SCAN", "program": "dft", "energy_above_hull_meV_per_atom": 0, "magnetic_order": "none"}, "notes_on_the_results": {"notes": ["No value is given. In PBEsol it has an imaginary harmonic phonon, of 1.4i meV at q = (0.5, 0.5, 0.5) in the reciprocal axes of the cell that is given, which is small enough to be an error of the meshes or the functional. Over the two modes of that frequency, Au has 90% of the atoms' mean square displacement. That displacement is 92% in the plane of a and b. Of the mean square motion between Au and its nearest neighbours (Ge), 1% is along the bonds and the rest across them. There were 2 runs, in which the phonons' mesh, the k-points and the Fermi surface's mesh stood for supercells of the following widths. At 12, 37 and 100 Å, a calculated phonon was imaginary, at 1.4i meV. At 12, 50 and 100 Å, the same happened. For the linear response, the crystal was first relaxed again in PBEsol, where its volume is 2.8% smaller."]}, "run_times": {"this_property": ["PBEsol single point, 2 runs (10 atoms): 6 s (48 k-points) and 13 s (384 k-points) on 4 vCPUs (AMD EPYC).", "PBEsol relaxation (10 atoms, 180 k-points, 6 steps): 10 s on 4 vCPUs (AMD EPYC).", "PBEsol+SOC DFPT electron–phonon coupling with its ground state, Boltzmann resistivity and Eliashberg equations, completed despite an imaginary phonon, 2 runs (10 atoms, 8-point q-mesh, 4,096-point fine k- and q-mesh): 1.9 h (512 k-points) and 2.0 h (216 k-points) on 60 vCPUs (Intel Xeon).", "Together these used 233 vCPU-hours."]}}